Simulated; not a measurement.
{"formula": "CrSn3Br2Cl6", "space_group": "C2/m", "property": "refractive index and optical absorption", "method": {"name": "r²SCAN+U+rVV10 by independent particles, moved to HSE06's gap, without excitons, local fields, phonons or spin–orbit coupling", "program": "dft", "known_error": "We have no test on magnets, and in our tests on 54 other crystals with direct gaps over 1.2 eV, it missed the refractive index measured below the gap by 3% on average."}, "notes": ["In a magnet one shift for all transitions is crude, and those within an ion's own shell, which colour many such crystals, are missing.", "The onsets share the error of HSE06's gap. In our tests on 44 magnetic insulators of 3d metals, HSE06 missed the measured gap, mostly an edge of absorption, by 0.7 eV on average, and was usually too wide.", "The remaining notes are on the crystal's structure and ground state.", "In our tests on five chlorides and bromides, the gap in r²SCAN with a U was up to 1.5 eV too narrow.", "r²SCAN+U+rVV10 can choose the wrong magnetic order, or give one to a crystal that really has none."], "values": {"refractive_index_at_long_wavelengths": 2.12, "electronic_permittivity": 4.5, "refractive_index_at_589_nm": 2.24, "refractive_index_at_589_nm_by_polarisation": {"at 39° from c": 2.16, "along b": 2.25, "at 36° from a": 2.31}, "birefringence_at_long_wavelengths": 0.123, "birefringence_at_589_nm": 0.148, "abbe_number": null, "onset_of_direct_absorption_at_1_per_μm_eV": 2.45, "onset_above_band_gap_eV": 0.14, "onset_of_direct_absorption_at_10_per_μm_eV": 3.91, "direct_absorption_at_589_nm_per_μm": 0, "efficiency_of_an_ideal_solar_cell_0.5_μm_thick_by_direct_absorption_percent": 9.2}, "structure": {"cell": {"a": 14.078, "b": 7.973, "c": 6.206, "beta": 93.27}, "sites": [["Cr", "2a", 0, 0, 0], ["Sn", "2d", 0, 0.5, 0.5], ["Sn", "4e", 0.25, 0.25, 0], ["Br", "4i", 0.3136, 0, 0.6893], ["Cl", "4i", 0.1446, 0, 0.2245], ["Cl", "8j", 0.072, 0.2357, 0.769]], "relaxed_in": "r²SCAN+U+rVV10 (U = 1 eV on Cr)", "starting_structure": "a calculated one from the Alexandria database"}, "ground_state": {"method": "r²SCAN+U+rVV10", "program": "dft", "energy_above_hull_meV_per_atom": 89, "magnetic_order": "antiferromagnetic"}, "notes_on_the_results": {"notes": ["Every transition is moved up by 1.18 eV, which makes the least direct gap 2.42 eV, as in HSE06. The band gap in HSE06 is 2.31 eV, and without phonons nothing is absorbed between the two.", "The transition across r²SCAN+U+rVV10's least direct gap is forbidden or nearly so: its Kane energy 2|p|²/m is under 0.01 eV. The first transition at that point whose mean Kane energy is 1 eV or more lies 1.75 eV higher.", "Some polarisation reaches 1 per μm at 2.44 eV, and at 3.26 eV all of them do, a spread of 0.82 eV. The first polarisation lies at 18° from b and the last at 38° from a, 80° apart. In between, the strongest absorption falls back to 0.12 per μm, at 2.69 eV.", "Up to 9 eV, the mean ε₂, smoothed by 0.1 eV, has peaks of 0.44 at 2.5 eV and 7.0 at 6.8 eV.", "The mean index rises by 0.0589 from 656 to 486 nm, for an Abbe number of 21.1, which doesn't count, since the crystal absorbs at or near those wavelengths.", "Sunlight (AM1.5G) offers 8.8 mA/cm² above the band gap of 2.31 eV, of which a film 500 nm thick on a mirror, with no reflection at its front, absorbs 5.0 by direct transitions. With only the radiative loss of a perfect absorber with that gap, a film's efficiency would be 9.2%."]}, "run_times": {"this_property": ["HSE06 single point with band energies (24 atoms, 12 k-points, bands at 6 k-points, spin-polarised): 31 s on 32 vCPUs (AMD EPYC).", "r²SCAN+U+rVV10 single point with independent-particle optics (24 atoms, 64 k-points, 32-point k-mesh for the optics, 245 bands, k·p interpolation between the k-points, spin-polarised): 78 s on 16 vCPUs (AMD EPYC).", "r²SCAN+U+rVV10 single point with independent-particle optics (24 atoms, 64 k-points, 1 k-point for the optics, 48 empty bands, spin-polarised): 64 s on 16 vCPUs (AMD EPYC).", "Together these used 54 vCPU-minutes."]}}